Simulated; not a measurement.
{"formula": "HfZr3Mn8", "space_group": "R3m", "property": "electric field gradients and quadrupole couplings", "method": {"name": "r²SCAN", "program": "dft", "known_error": "In our tests on 74 crystals, none a known magnet or with a U, 83 quadrupole couplings lay typically 10% from the measured ones, but small ones can be far off, and in four salts with nearly degenerate d orbitals Fe's Mössbauer splittings were mostly 1.6 to 3 times too large."}, "notes": ["The gradients are for atoms at rest. Vzz is the tensor's principal value of largest size. A coupling is the size of eQVzz/h, for the isotope's tabulated quadrupole moment Q (Stone, IAEA, INDC(NDS)-0833, 2021). A site's number counts its element's sites in the structure's order.", "Spin–orbit coupling is left out, which can move the gradients at and beside Hf. In our tests it moved some heavy elements' by next to nothing, and Bi's in Bi₂Se₃ by over half.", "The remaining notes are on the crystal's structure and ground state.", "r²SCAN can give a metal moments that are too large, or that the real one lacks, and can choose the wrong order.", "r²SCAN's large moments on Mn made several metals' volumes over 5% too large in our tests."], "caution": "Some of these results are doubtful; see the notes after them.", "structure": {"cell": {"a": 5.174, "c": 25.456}, "sites": [["Hf", "3a", 0, 0, 0], ["Zr", "3a", 0, 0, 0.1234], ["Zr", "3a", 0, 0, 0.4996], ["Zr", "3a", 0, 0, 0.624], ["Mn", "3a", 0, 0, 0.3123], ["Mn", "3a", 0, 0, 0.8109], ["Mn", "9b", 0.1663, 0.8337, 0.8954], ["Mn", "9b", 0.1667, 0.8333, 0.3944]], "relaxed_in": "r²SCAN", "starting_structure": "a calculated one from the Alexandria database"}, "values": {"sites": {"Hf": {"Vzz_1e21_V_per_m2": 3.17, "asymmetry": 0.5, "isotope": "177Hf", "quadrupole_coupling_size_MHz": 259, "highest_NQR_line_MHz": 54.0}, "Zr1": {"Vzz_1e21_V_per_m2": 1.22, "asymmetry": 0.05, "isotope": "91Zr", "quadrupole_coupling_size_MHz": 5.18, "highest_NQR_line_MHz": 1.55}, "Zr2": {"Vzz_1e21_V_per_m2": -3.31, "asymmetry": 0.7, "isotope": "91Zr", "quadrupole_coupling_size_MHz": 14.1, "highest_NQR_line_MHz": 3.91}, "Zr3": {"Vzz_1e21_V_per_m2": -3.42, "asymmetry": 0.57, "isotope": "91Zr", "quadrupole_coupling_size_MHz": 14.6, "highest_NQR_line_MHz": 4.14}, "Mn1": {"Vzz_1e21_V_per_m2": 1.29, "asymmetry": 0.67, "Vzz_axis": "at right angles to c", "isotope": "55Mn", "quadrupole_coupling_size_MHz": 10.3, "highest_NQR_line_MHz": 2.87}, "Mn2": {"Vzz_1e21_V_per_m2": 1.13, "asymmetry": 0.84, "Vzz_axis": "at right angles to c", "isotope": "55Mn", "quadrupole_coupling_size_MHz": 9.05, "highest_NQR_line_MHz": 2.46}, "Mn3": {"Vzz_1e21_V_per_m2": -2.5, "asymmetry": 0.19, "isotope": "55Mn", "quadrupole_coupling_size_MHz": 20.0, "highest_NQR_line_MHz": 5.95}, "Mn4": {"Vzz_1e21_V_per_m2": -1.29, "asymmetry": 0.86, "isotope": "55Mn", "quadrupole_coupling_size_MHz": 10.3, "highest_NQR_line_MHz": 2.78}}}, "ground_state": {"method": "r²SCAN", "program": "dft", "energy_above_hull_meV_per_atom": 35, "magnetic_order": "ferrimagnetic", "kind_of_order_is_decided_in_this_method": false}, "notes_on_the_results": {"notes": ["By Löwdin's projections, Mn1's d orbitals hold 5.67 electrons, and dxy + dx²−y² − (dxz + dyz)/2 − dz² is +0.03, with z along the axis of Vzz; Mn3's d orbitals hold 5.64 electrons, and dxy + dx²−y² − (dxz + dyz)/2 − dz² is 0.00, with z along the axis of Vzz; Mn4's d orbitals hold 5.68 electrons, and dxy + dx²−y² − (dxz + dyz)/2 − dz² is −0.06, with z along the axis of Vzz. These counts move charge from anions to cations, so they compare only between sites with like neighbours, and to about 0.03 electron. A positive imbalance makes Vzz more positive, but uneven p orbitals, which aren't counted, often outweigh it.", "At Hf, Zr1, Zr2 and Zr3, a coarser mesh of k-points may change the gradient by up to a quarter, or by 0.04 × 10²¹ V/m² where it is small.", "The gradients are those of the magnetic state, whose order, uneven filling of the orbitals or slight distortion can give a site a gradient or an asymmetry that the structure's symmetry forbids. Where it makes a site's atoms differ, the largest is given. Vzz runs from −2.50 to −2.31 at Mn3 and from −1.29 to +0.87 at Mn4. An NQR line leaves out the hyperfine field of that order, which would split it.", "Where the asymmetry is near 1, Vzz's sign and axis say little.", "The remaining notes are on the crystal's structure and ground state.", "The magnetic order is undecided, since the lowest states are too close to rank with confidence.", "In its magnetic order, a distortion strains the crystal by up to 1.7% and shifts atoms by up to 0.10 Å, which is averaged out in the structure that is given."]}, "run_times": {"this_property": ["r²SCAN single point with electric field gradients, 2 runs (12 atoms, spin-polarised): 64 s (480 k-points) and 3.6 min (1,014 k-points) on 16 vCPUs (AMD EPYC).", "r²SCAN single point (12 atoms, 480 k-points, spin-polarised): 2.0 min on 16 vCPUs (AMD EPYC).", "Together these used 1.8 vCPU-hours."]}}